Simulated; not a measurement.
{"formula": "ZnGaSnSb3", "space_group": "Imm2", "property": "Raman spectrum", "method": {"name": "harmonic modes at Γ, from force constants by displacements in r²SCAN+rVV10", "program": "The DFT code, with our own scripts for the modes and their symmetries", "known_error": "In our tests on 8 metals, half of 23 measured Raman lines were met within 2.1%, but three were 13 to 15% off."}, "notes": ["Only a few kinds of bond are examined in naming a mode's motion, so it may also stretch others.", "The lines' areas aren't calculated.", "The k-points can move a metal's low modes far: in our tests a denser mesh raised one by half in one metal, and made a large imaginary one real in another.", "The values leave out spin–orbit coupling."], "caution": "Some of these results are doubtful; see the notes after them.", "values": {"lines_allowed_by_symmetry": 15, "strongest_line_cm-1": null, "strongest_line_percent_of_area": null, "strongest_line_efficiency_1e-9_per_cm_per_sr": null, "total_efficiency_1e-9_per_cm_per_sr": null, "lines": [{"frequency_cm-1": 40, "symmetry": "B1", "kinetic_energy_and_motion": "Sb 55%, Zn 25%, Sn 20%"}, {"frequency_cm-1": 43, "symmetry": "B2", "kinetic_energy_and_motion": "Sb 54%, Ga 25%, Sn 21%"}, {"frequency_cm-1": 51, "symmetry": "B2", "kinetic_energy_and_motion": "Sb 57%, Zn 28%"}, {"frequency_cm-1": 53, "symmetry": "B1", "kinetic_energy_and_motion": "Sb 56%, Ga 27%"}, {"frequency_cm-1": 112, "symmetry": "A1", "kinetic_energy_and_motion": "Sb 66%, Sn 21%"}, {"frequency_cm-1": 130, "symmetry": "A1", "kinetic_energy_and_motion": "Sb 73%, Zn 20%"}, {"frequency_cm-1": 177, "symmetry": "A1", "kinetic_energy_and_motion": "Zn 65%, Sb 35%; stretches Zn–Sb"}, {"frequency_cm-1": 178, "symmetry": "B1", "kinetic_energy_and_motion": "Sb 53%, Sn 44%"}, {"frequency_cm-1": 181, "symmetry": "B2", "kinetic_energy_and_motion": "Sb 51%, Sn 39%"}, {"frequency_cm-1": 196, "symmetry": "B2", "kinetic_energy_and_motion": "Ga 44%, Sb 41%; stretches Ga–Sb"}, {"frequency_cm-1": 198, "symmetry": "B1", "kinetic_energy_and_motion": "Zn 56%, Sb 39%; stretches Zn–Sb"}, {"frequency_cm-1": 200, "symmetry": "A1", "kinetic_energy_and_motion": "Sn 57%, Sb 38%"}, {"frequency_cm-1": 208, "symmetry": "B2", "kinetic_energy_and_motion": "Zn 54%, Sb 38%; stretches Zn–Sb"}, {"frequency_cm-1": 209, "symmetry": "A1", "kinetic_energy_and_motion": "Ga 68%, Sb 29%; stretches Ga–Sb"}, {"frequency_cm-1": 216, "symmetry": "B1", "kinetic_energy_and_motion": "Ga 59%, Sb 38%; stretches Ga–Sb"}], "optical_modes_by_where_symmetry_allows_them": {"Raman and infrared": "5A1 + 5B1 + 5B2"}}, "structure": {"cell": {"a": 4.409, "b": 4.43, "c": 18.604}, "sites": [["Zn", "2a", 0, 0, 0], ["Ga", "2a", 0, 0, 0.3469], ["Sn", "2a", 0, 0, 0.6698], ["Sb", "2b", 0, 0.5, 0.265], ["Sb", "2b", 0, 0.5, 0.5769], ["Sb", "2b", 0, 0.5, 0.9253]], "relaxed_in": "r²SCAN+rVV10", "starting_structure": "a calculated one, made by putting other elements into a structure from the Materials Project or the Crystallography Open Database and relaxing it with the learned potential PET-OMat"}, "ground_state": {"method": "r²SCAN+rVV10", "program": "dft", "energy_above_hull_meV_per_atom": 32, "magnetic_order": "none"}, "notes_on_the_results": {"notes": ["In r²SCAN+rVV10 the crystal has no gap, so any laser would be in resonance.", "A separate calculation of its harmonic spectrum, by frozen waves, found no imaginary mode at its own wavevectors.", "The remaining notes are on the crystal's structure and ground state.", "The ground state's bands, in r²SCAN+rVV10, touch or overlap only slightly, and that functional can close a real gap."]}, "run_times": {"this_property": ["r²SCAN+rVV10 finite-difference Γ-point phonons with their ground state (6 atoms, 512 k-points): 6.2 min on 16 vCPUs (AMD EPYC)."]}}